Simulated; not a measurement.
{"formula": "RuTe2", "space_group": "Pnnm", "property": "point defect", "of": {"defect": "As on Te's site"}, "method": {"name": "r²SCAN supercell at one k-point, searched from several starting structures in PBEsol, corrected for its size, and set against HSE06's band edges", "program": "VASP 6.6.1, with our DFT code for the band edges and the permittivity, and pydefect 0.10.1 for the correction", "known_error": "Twenty-four acceptors' levels were 0.26 eV from measured ones on average, and mostly too deep; formation energies were 0.5 eV off for Schottky and Frenkel pairs, nearly all in halides, and a like calculation of neutral oxygen vacancies was 0.8 eV off."}, "notes": ["Charges from +1 to −1 were calculated, in a supercell of 48 atoms whose images lie 10.7 Å apart. There, at one mean-value k-point, away from Γ, VASP relaxed nine defect structures with PBEsol, and then, with r²SCAN, the best at each charge that the defect held. A relaxation stops, often at its first step in the second functional, once it is predicted to gain under 4 meV more in the first or 8 meV in the second, and that gain is counted. One that runs out of steps may have up to 50 meV left. The size correction (after Kumagai and Oba) uses a static permittivity of 19 to 28 by axis.", "This method has missed carriers that trap themselves on low-spin Co in its oxides, so it may miss one on Ru here, and a level near a band edge may in truth be deeper.", "Only the nearest neighbours are listed, so longer bonds may be left out."], "caution": "Some of these results are doubtful; see the notes after them.", "structure": {"cell": {"a": 5.334, "b": 6.441, "c": 4.039}, "sites": [["Ru", "2a", 0, 0, 0], ["Te", "4g", 0.2196, 0.3671, 0]], "relaxed_in": "r²SCAN", "starting_structure": "a measured one from the Crystallography Open Database"}, "values": {"host_band_gap_eV": 1.08, "stable_charges": [-1], "further_charges_may_be_stable": true, "transition_levels": [], "formation_energy_with_fermi_level_at_valence_band_top_eV": {"-1": 1.03}, "formation_energy_with_fermi_level_in_mid_gap_eV": 0.49, "growth_for_these_energies": {"favours_the_defect": "most", "chemical_potentials_from_elements_at_0_K_eV": {"As": -0.23, "Te": 0.0}, "in_equilibrium_with": ["solid RuAsTe from the Materials Project"]}}, "ground_state": {"method": "r²SCAN", "program": "our DFT code", "energy_above_hull_meV_per_atom": 0, "magnetic_order": "none"}, "notes_on_the_results": {"notes": ["Aligned by the mean electrostatic potential, HSE06's valence-band top lies 0.29 eV below r²SCAN's, and its conduction-band bottom 0.26 eV above r²SCAN's, whose gap is 0.53 eV with the supercell's settings. These values leave out spin–orbit coupling, which narrows the ground state's gap by 0.06 eV. Unless it is said below, a deep level stays put while those edges move, so its depth changes by that edge's shift.", "At a charge of −1, it has 3 Ru at 2.58 Å and 1 Te at 2.79 Å, where Te had 3 Ru at 2.65 Å and 1 Te at 2.90 Å. At a charge of +1, it has 3 Ru at 2.45 to 2.53 Å and 1 Te at 2.76 Å, where Te had 3 Ru at 2.65 Å and 1 Te at 2.90 Å.", "At a charge of +1, but for the move of the valence-band top to HSE06's, holes are bound hardly more deeply than in the perfect crystal, if at all, and may lie on the host. So that charge isn't counted. Whether a charge more positive than −1 is stable isn't known, since that turns on an energy that this method can't give.", "These numbers aren't settled, and are only for information. With the Fermi level at the valence-band top, the formation energy came out at 0.74 eV at a charge of +1 and 0.89 eV at 0. Counted from the valence-band top, the runs put the level (+1/−1) at 0.14 eV.", "With the Fermi level less than 0.05 eV below the conduction-band bottom its energy is below zero, so it would form until it had pushed the Fermi level back.", "The remaining notes are on the crystal's structure and ground state.", "Without spin–orbit coupling, a narrow gap in r²SCAN of a compound of Sb, Te, Hg or Tl can be too wide as well as too narrow."]}, "run_times": {"this_property": ["Our DFT code, r²SCAN single point (6 atoms, 72 k-points): 5 s on 4 vCPUs (Intel Xeon 6975P-C).", "Our DFT code, HSE06 single point with band energies (6 atoms, 128 k-points, bands at 5 k-points): 91 s on 16 vCPUs (AMD EPYC).", "Our DFT code, r²SCAN single point with band energies (6 atoms, 180 k-points, bands at 4 k-points): 10 s on 4 vCPUs (Intel Xeon Platinum 8488C).", "Our DFT code, r²SCAN DFPT Γ-point phonons, permittivity and Born charges with their ground state (6 atoms, 160 k-points, further k-points of its own for the field's response): 82 s on 4 vCPUs (AMD EPYC 9R45).", "pydefect, finite-size charge corrections, 8 runs: 3 to 4 s each on 4 vCPUs (AMD EPYC), summing to 25 s.", "Its runs, timed or not, include those on the perfect crystal, and any on an element, but not those behind its hull of competing phases."]}}